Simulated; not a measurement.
{"formula": "Ba8Zn2In3", "space_group": "P2/m", "property": "electric field gradients and quadrupole couplings", "method": {"name": "r²SCAN", "program": "dft", "known_error": "These runs use the DFT code's usual PAW data, as the ground state did."}, "notes": ["The gradients are for atoms at rest. Vzz is the tensor's principal value of largest size. A coupling is the size of eQVzz/h, for the isotope's tabulated quadrupole moment Q (Stone, IAEA, INDC(NDS)-0833, 2021). A site's number counts its element's sites in the structure's order.", "Spin–orbit coupling is left out, which can move the gradients at and beside In. In our tests it moved some heavy elements' by next to nothing, and Bi's in Bi₂Se₃ by over half.", "The gradients are those of the magnetic state, whose order, uneven filling of the orbitals or slight distortion can give a site a gradient or an asymmetry that the structure's symmetry forbids. Where it makes a site's atoms differ, the largest is given. An NQR line leaves out the hyperfine field of that order, which would split it."], "caution": "Some of these results are doubtful; see the notes after them.", "structure": {"cell": {"a": 9.408, "b": 6.05, "c": 10.378, "beta": 114.44}, "sites": [["Ba", "2m", 0.259, 0, 0.8429], ["Ba", "2m", 0.3635, 0, 0.2828], ["Ba", "2n", 0.0609, 0.5, 0.1973], ["Ba", "2n", 0.2893, 0.5, 0.6135], ["Zn", "2m", 0.1094, 0, 0.4613], ["In", "1a", 0, 0, 0], ["In", "2n", 0.3736, 0.5, 0.0538]], "relaxed_in": "r²SCAN", "starting_structure": "a calculated one from the Alexandria database"}, "values": {"sites": {"Ba1": {"Vzz_1e21_V_per_m2": -1.89, "asymmetry": 0.4, "isotope": "137Ba", "quadrupole_coupling_size_MHz": 10.8, "highest_NQR_line_MHz": 5.53}, "Ba2": {"Vzz_1e21_V_per_m2": -3.12, "asymmetry": 0.7, "isotope": "137Ba", "quadrupole_coupling_size_MHz": 17.8, "highest_NQR_line_MHz": 9.61}, "Ba3": {"Vzz_1e21_V_per_m2": 7.2, "asymmetry": 0.72, "isotope": "137Ba", "quadrupole_coupling_size_MHz": 41.1, "highest_NQR_line_MHz": 22.2}, "Ba4": {"Vzz_1e21_V_per_m2": -6.4, "asymmetry": 0.53, "isotope": "137Ba", "quadrupole_coupling_size_MHz": 36.5, "highest_NQR_line_MHz": 19.1}, "Zn": {"Vzz_1e21_V_per_m2": -3.09, "asymmetry": 0.68, "isotope": "67Zn", "quadrupole_coupling_size_MHz": 9.12, "highest_NQR_line_MHz": 2.55}, "In1": {"Vzz_1e21_V_per_m2": 4.6, "asymmetry": 0.1, "Vzz_axis": "towards a neighbouring Ba", "isotope": "115In", "quadrupole_coupling_size_MHz": 85.8, "highest_NQR_line_MHz": 14.3}, "In2": {"Vzz_1e21_V_per_m2": -6.18, "asymmetry": 0.19, "Vzz_axis": "at 72° to its shortest bond (to In)", "isotope": "115In", "quadrupole_coupling_size_MHz": 115, "highest_NQR_line_MHz": 19.2}}}, "ground_state": {"method": "r²SCAN", "program": "dft", "energy_above_hull_meV_per_atom": 83, "magnetic_order": "antiferromagnetic", "kind_of_order_is_decided_in_this_method": false}, "notes_on_the_results": {"notes": ["At In1, a coarser mesh of k-points changes the gradient by 8%.", "By Löwdin's projections in the DFT code, In1's p orbital along the axis of Vzz holds 0.68 electrons, and the two across it 0.73 each on average; In2's p orbital along the axis of Vzz holds 0.83 electrons, and the two across it 0.70 each on average. These counts move charge from anions to cations, so they compare only between sites with like neighbours, and to about 0.03 electron. In our tests an imbalance of under 0.2 electron followed the gradient poorly.", "At Ba1, Ba2, Ba3, Ba4 and Zn, a coarser mesh of k-points may change the gradient by up to a quarter, or by 0.04 × 10²¹ V/m² where it is small.", "The remaining notes are on the crystal's structure and ground state.", "The crystal's relaxation began in space group Cmmm with 13 atoms in the primitive cell, and didn't keep that symmetry.", "DFT often gives a metal weak moments that the real one lacks, so this one's may not be real."]}, "run_times": {"this_property": ["r²SCAN single point with electric field gradients (26 atoms, 100 k-points, spin-polarised): 2.3 min on 16 vCPUs (Intel Xeon).", "r²SCAN single point with electric field gradients on a coarser k-mesh as a check (26 atoms, 60 k-points, spin-polarised): 4.0 min on 16 vCPUs (Intel Xeon).", "r²SCAN single point, 2 runs (26 atoms, 128 k-points, spin-polarised): 4.8 to 9.8 min each on 16 vCPUs (AMD EPYC).", "Together these used 5.6 vCPU-hours."]}}